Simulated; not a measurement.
{"formula": "Cd3SiO5", "space_group": "P4/nmm", "property": "point defect", "of": {"defect": "In on Cd's site", "site": ["Cd", "2c", 0.25, 0.25, 0.4647]}, "method": {"name": "r²SCAN supercell at one k-point, searched from several starting structures in PBEsol, corrected for its size, and set against HSE06's band edges", "program": "VASP 6.6.1, with our DFT code for the band edges and the permittivity, and pydefect 0.10.1 for the correction"}, "notes": ["Charges from +1 to −1 were calculated, in a supercell of 72 atoms whose images lie 10.0 Å apart. There, at one mean-value k-point, away from Γ, VASP relaxed eleven defect structures with PBEsol, and then, with r²SCAN, the best at each charge that the defect held. A relaxation stops, often at its first step in the second functional, once it is predicted to gain under 4 meV more in the first or 8 meV in the second, and that gain is counted. One that runs out of steps may have up to 50 meV left. The size correction (after Kumagai and Oba) uses a static permittivity of 9.4 to 19.2 by axis. Of two sites it is on the one that is lowest at a charge of +1, by 0.08 eV in PBEsol. Its other charges were started only there, and on another site its levels may differ.", "The remaining notes are on the crystal's structure and ground state.", "The gap of an oxide of Zn, Cd, In or tetravalent Sn in r²SCAN is often half the real one."], "caution": "Some of these results are doubtful; see the notes after them.", "values": {"host_band_gap_eV": 2.52, "stable_charges": [1, 0], "further_charges_may_be_stable": true, "transition_levels": [{"charges": "+1/0", "above_valence_band_eV": 2.5, "below_conduction_band_eV": 0.02, "kind": "shallow donor"}], "formation_energy_with_fermi_level_at_valence_band_top_eV": {"+1": -2.56, "0": -0.07}, "formation_energy_with_fermi_level_in_mid_gap_eV": -1.31, "growth_for_these_energies": {"favours_the_defect": "most", "chemical_potentials_from_elements_at_0_K_eV": {"In": -0.92, "Cd": 0.0}, "in_equilibrium_with": ["elemental Cd", "solid CdO from the Materials Project", "solid CdIn₂O₄ from the Materials Project"]}}, "structure": {"origin_choice": 2, "cell": {"a": 6.827, "c": 4.997}, "sites": [["Cd", "2c", 0.25, 0.25, 0.4647], ["Cd", "4d", 0, 0, 0], ["Si", "2b", 0.75, 0.25, 0.5], ["O", "2c", 0.25, 0.25, 0.8938], ["O", "8i", 0.25, 0.5607, 0.3008]], "relaxed_in": "r²SCAN", "starting_structure": "a calculated one from the Materials Project"}, "ground_state": {"method": "r²SCAN", "program": "our DFT code", "energy_above_hull_meV_per_atom": 1, "magnetic_order": "none"}, "notes_on_the_results": {"notes": ["Aligned by the mean electrostatic potential, HSE06's valence-band top lies 0.70 eV below r²SCAN's, and its conduction-band bottom 0.27 eV above r²SCAN's, whose gap is 1.54 eV with the supercell's settings. Unless it is said below, a deep level stays put while those edges move, so its depth changes by that edge's shift.", "The level (+1/0) is shallow: no deeper state of its electron was found by a search that began in PBEsol, and a hydrogen-like model with a calculated band mass of 0.28 free-electron masses binds it by roughly 0.017 eV.", "At a charge of +1, it has 5 O at 2.05 to 2.15 Å, where Cd had 5 O at 2.14 to 2.27 Å.", "At a charge of −1 the extra electrons spread widely from each of the search's usual starting structures that settled in PBEsol, whose conduction band lies too low. So four distorted starting structures were relaxed again at a k-point where that band lies 1.10 eV higher. None gave a settled structure with those electrons localised in the gap. A DX centre isn't ruled out.", "O₂ is taken as no richer than at 1000 K and 1 bar, and all else is at 0 K. When neutral it costs about nothing, so it mixes freely with the host.", "Only the nearest neighbours are listed, so longer bonds may be left out. HSE06 often makes so wide a gap too narrow, by a few tenths of an eV or, in the widest, by over 2 eV, so levels may lie further from one edge or both than is given, and one just inside the true gap may be missed. The edges' error also passes into the formation energies of charged states, and of those with a shallow or localised carrier."], "on_the_method": {"known_error": "Twenty donors' levels were 0.15 eV from measured ones on average, but the seven deeper than 0.1 eV were 0.4 off and the worst 1.4; formation energies were 0.5 eV off for Schottky and Frenkel pairs, nearly all in halides, and a like calculation of neutral oxygen vacancies was 0.8 eV off."}}, "run_times": {"this_property": ["Our DFT code, r²SCAN single point (18 atoms, 48 k-points): 8 s on 4 vCPUs (Intel Xeon 6975P-C).", "Our DFT code, HSE06 single point with band energies (18 atoms, 54 k-points, bands at 1 k-point): 34 s on 16 vCPUs (AMD EPYC).", "Our DFT code, r²SCAN single point with band energies (18 atoms, 108 k-points, bands at 4 k-points): 18 s on 4 vCPUs (AMD EPYC).", "Our DFT code, r²SCAN DFPT Γ-point phonons, permittivity and Born charges with their ground state (18 atoms, 72 k-points, further k-points of its own for the field's response): 83 s on 16 vCPUs (AMD EPYC).", "pydefect, finite-size charge corrections, 10 runs: 2 to 4 s each on 4 vCPUs (AMD EPYC), summing to 28 s.", "Its runs, timed or not, include those on the perfect crystal, and any on an element, but not those behind its hull of competing phases."]}}